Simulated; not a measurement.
{"formula": "Ho7PtI12", "space_group": "R-3", "property": "a calculation that gave no result", "of": {"calculation": "the electrons' response", "settings": {"functional": "hse06"}}, "method": {"name": "the electrons' response in HSE06, for the crystal as relaxed in r²SCAN+rVV10", "program": "our DFT code"}, "notes": ["The remaining notes are on the crystal's structure and ground state.", "Ho is calculated as trivalent, with its 4f electrons held in the core, so their moment and levels are left out. Its PAW file is pslibrary's, regenerated with an added f projector that was set by agreement with VASP.", "The ground state's values with spin–orbit coupling are our DFT code's without it, plus the changes that VASP finds in r²SCAN, since our DFT code can't add it with our PAW files that hold 4f electrons in the core.", "r²SCAN+rVV10 can choose the wrong magnetic order, or give one to a crystal that really has none."], "caution": "The crystal's structure or ground state is in some doubt; see the notes after the results.", "structure": {"cell": {"a": 15.391, "c": 10.447}, "sites": [["Ho", "3a", 0, 0, 0], ["Ho", "18f", 0.0446, 0.1593, 0.3516], ["Pt", "3b", 0, 0, 0.5], ["I", "18f", 0.0184, 0.5865, 0.161], ["I", "18f", 0.0524, 0.1858, 0.8417]], "relaxed_in": "r²SCAN+rVV10", "starting_structure": "a calculated one from the Materials Project"}, "ground_state": {"method": "r²SCAN+rVV10", "program": "our DFT code", "energy_above_hull_meV_per_atom": 7, "magnetic_order_without_4f_moments": "antiferromagnetic"}, "notes_on_the_results": {"notes": ["This cell's response would need more memory than we allow.", "The remaining notes are on the crystal's structure and ground state.", "The spins lie 9.5 Å or more apart and hardly couple, so they would be paramagnetic at all but the lowest temperatures.", "The ground state's band edges weren't searched for again with spin–orbit coupling, so its gap with that may be too wide.", "In r²SCAN+rVV10, a gap as narrow as this crystal's is often half the real one, or less."]}, "run_times": {"this_calculation": ["Our DFT code, HSE06 single point (40 atoms, 8 k-points, spin-polarised): 2.6 h on 32 vCPUs (Intel Xeon).", "Our DFT code, HSE06 DFPT permittivity and Born charges with their ground state, out of memory (40 atoms, 8 k-points, spin-polarised): 1.7 h on 32 vCPUs (Intel Xeon).", "Together these used 137 vCPU-hours."]}}